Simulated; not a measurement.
{"formula": "RbGdCdTe3", "space_group": "Cmcm", "property": "magnetic ordering temperature, exchange couplings and magnons", "method": {"name": "r²SCAN+rVV10 fit to collinear orders' energies, with a classical Monte Carlo", "program": "The DFT code and UppASD 6.0.2", "known_error": "Our tests had too few crystals with such spins to give its error."}, "notes": ["These values belong to the calculated collinear order, which may well not be the real one, and another order would have others.", "The couplings are from the energies of collinear orders, with the relaxed crystal held. 17 runs were made, in cells of up to 36 atoms. The k-meshes have 36 to 96 points.", "The model leaves out anisotropy, which can hold a collinear order against a small gain.", "The Curie–Weiss temperature is much rougher than an ordering temperature, and can have the wrong sign where couplings compete.", "A coupling's neighbours are the number of such pairs that an atom of its first site has, on average.", "With the same couplings, quantum spins S would have mean-field and Curie–Weiss temperatures (S + 1)/S times as large as these classical ones.", "The model leaves out the spins' dipolar energy, which matters where they order at a few kelvin.", "The values leave out spin–orbit coupling.", "The remaining notes are on the crystal's structure and ground state.", "The gap in r²SCAN+rVV10 is typically 20 to 30% too narrow, by our tests.", "With spin–orbit coupling a gap in r²SCAN+rVV10 is usually too narrow, so it needn't be nearer the real one than the gap without.", "r²SCAN+rVV10 can choose the wrong magnetic order, or give one to a crystal that really has none."], "caution": "Some of these results are doubtful; see the notes after them.", "values": {"neel_temperature_K": null, "mean_field_temperature_K": null, "curie_weiss_temperature_K": -5.8, "model_keeps_the_order": false, "magnon_bandwidth_meV": null, "mean_spins_with_what_they_induce_μB": {"Gd": 7.0}, "chief_couplings": [{"pair": "Gd–Gd", "distance_Å": 4.51, "neighbours": 2, "spins": "opposed", "J_meV": -0.31}, {"pair": "Gd–Gd", "distance_Å": 5.9, "neighbours": 2, "spins": "opposed", "J_meV": -0.31}, {"pair": "Gd–Gd", "distance_Å": 8.31, "neighbours": 4, "spins": "half opposed", "J_meV": -0.02}, {"pair": "Gd–Gd", "distance_Å": 9.02, "neighbours": 2, "spins": "parallel", "J_meV": -0.1}]}, "structure": {"cell": {"a": 4.511, "b": 15.987, "c": 11.807}, "sites": [["Rb", "4c", 0, 0.2486, 0.25], ["Gd", "4a", 0, 0, 0], ["Cd", "4c", 0, 0.5385, 0.25], ["Te", "4c", 0, 0.9286, 0.25], ["Te", "8f", 0, 0.3689, 0.5498]], "relaxed_in": "r²SCAN+rVV10", "starting_structure": "a calculated one, made by putting other elements into a structure from the Materials Project or the Crystallography Open Database and relaxing it with the learned potential PET-OMat"}, "ground_state": {"method": "r²SCAN+rVV10", "program": "dft", "energy_above_hull_meV_per_atom": 0, "magnetic_order": "antiferromagnetic"}, "notes_on_the_results": {"notes": ["They are fitted to E = −Σ J e·e over pairs of unit vectors, so a positive J favours parallel spins. There are 5 couplings, out to 9.0 Å, which take in those of longer bonds. Of the couplings, 1 is too small to tell from none, and taken as none. The fit misses the energies by 0.01 meV per spin, where those energies span 1.3 meV per spin.", "All of one atom's couplings add up to: Gd +1.06 meV. In such a sum each counts as positive where it favours this order. In the model, parallel spins lie 1.3 meV per spin above this order, with the structure held.", "Cooled in UppASD, the model ends in a spiral or canted state, 0.02 meV per spin below this order. That gain is 3.2% of the cooled state's energy. In that state the Gd–Gd pairs at 4.51 Å that are opposed in this order have a mean cosine of −0.77, and the Gd–Gd pairs at 9.02 Å that are parallel in this order have a mean cosine of +0.17.", "In a classical Monte Carlo (UppASD) the cooled state orders at 1.6 K, against 4.2 K in mean field. Since that state isn't the collinear order that was calculated, neither of its temperatures is given as a value.", "The remaining notes are on the crystal's structure and ground state.", "The ground state's band edges weren't searched for again with spin–orbit coupling, so its gap with that may be too wide."]}, "run_times": {"this_property": ["r²SCAN+rVV10 single point, 12 runs (spin-polarised): from 67 s to 4.5 min (both of those: 24 atoms, 40 k-points) on 4 vCPUs (Intel Xeon), summing to 29 min.", "r²SCAN+rVV10 single point, 5 runs (36 atoms, 36 k-points, spin-polarised): 64 s to 2.9 min each on 16 vCPUs (Intel Xeon), summing to 10 min.", "UppASD, classical Heisenberg Monte Carlo temperature scan with the model's ground state (4 spins and 20 couplings per cell, supercells of some thousands of spins): 51 s on 16 vCPUs (AMD EPYC).", "Together these used 4.8 vCPU-hours."]}}